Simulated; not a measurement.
{"formula": "Pd4Zn2InSn", "space_group": "P4/mmm", "property": "Mössbauer parameters", "of": {"nucleus": "119Sn"}, "method": {"name": "r²SCAN", "program": "dft", "known_error": "In our tests its isomer shifts missed 27 measured ones by 0.12 mm/s on average, and its splittings were typically a quarter off, and too large for tin(II)."}, "notes": ["The parameters are for atoms at rest. Velocities are for the γ ray of 23.87 keV. The splitting has the sign of eQVzz, for the excited level's tabulated quadrupole moment Q of −132 mb (Stone, IAEA, INDC(NDS)-0833, 2021).", "The isomer shift is against CaSnO₃ or SnO₂, from the density at the nucleus by a straight line that is fitted to the measured shifts of 27 sites. How well it ranks similar crystals hasn't been tested.", "Spin–orbit coupling is left out, which can move the gradients at and beside In and Sn. In our tests it moved some heavy elements' by next to nothing, and Bi's in Bi₂Se₃ by over half."], "structure": {"cell": {"a": 4.491, "c": 6.283}, "sites": [["Pd", "4i", 0, 0.5, 0.2469], ["Zn", "1a", 0, 0, 0], ["Zn", "1d", 0.5, 0.5, 0.5], ["In", "1b", 0, 0, 0.5], ["Sn", "1c", 0.5, 0.5, 0]], "relaxed_in": "r²SCAN", "starting_structure": "a calculated one from the Open Quantum Materials Database"}, "values": {"sites": {"Sn": {"isomer_shift_mm_per_s": 1.4, "quadrupole_splitting_mm_per_s": -0.07, "Vzz_1e21_V_per_m2": 0.9, "asymmetry": 0, "Vzz_axis": "along c"}}}, "ground_state": {"method": "r²SCAN", "program": "dft", "energy_above_hull_meV_per_atom": 47, "magnetic_order": "none"}, "notes_on_the_results": {"notes": ["By Löwdin's projections, Sn's valence shell holds 1.39 s and 3.09 p electrons, of which the p orbital along the axis of Vzz holds 1.02 electrons, and the two across it 1.04 each on average. These counts move charge from anions to cations, so they compare only between sites with like neighbours, and to about 0.03 electron. In our tests an imbalance of under 0.2 electron followed the gradient poorly. In a few test crystals an s electron was worth about +3.6 mm/s of shift, and a p electron −0.4."]}, "run_times": {"this_property": ["r²SCAN single point with electric field gradients (8 atoms, 2,916 k-points): 18 s on 16 vCPUs (AMD EPYC).", "r²SCAN single point with electric field gradients (8 atoms, 1,372 k-points): 33 s on 4 vCPUs (AMD EPYC).", "r²SCAN single point (8 atoms, 720 k-points): 21 s on 4 vCPUs (AMD EPYC).", "Together these used 8.4 vCPU-minutes."]}}